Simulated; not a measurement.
{"formula": "EuNb2V2O11", "space_group": "R-3m", "property": "band gap", "method": {"name": "HSE06, without phonons or spin–orbit coupling", "program": "our DFT code", "known_error": "In our tests on three rock-salt chalcogenides of divalent europium, HSE06's gap was 1 to 1.5 eV narrower than the measured one, and we have no test on its other compounds."}, "notes": ["With divalent europium this gap depends on the code: VASP's is usually about 0.3 eV narrower than our DFT code's.", "HSE06 with spin–orbit coupling isn't set up here for magnets.", "The remaining notes are on the crystal's structure and ground state.", "r²SCAN can make the volume of a compound of divalent Eu 5% too small.", "r²SCAN can choose the wrong magnetic order in a metal."], "caution": "The crystal's structure or ground state is in some doubt; see the notes after the results.", "values": {"band_gap_eV": 0.25, "gap_type": "direct", "valence_top_at": "Γ", "conduction_bottom_at": "Γ", "least_direct_gap_eV": 0.25, "band_gap_with_spin_orbit_eV": null}, "structure": {"cell": {"a": 5.548, "c": 26.564}, "sites": [["Eu", "3a", 0, 0, 0], ["Nb", "6c", 0, 0, 0.1286], ["V", "6c", 0, 0, 0.3905], ["O", "6c", 0, 0, 0.3289], ["O", "9d", 0.5, 0, 0.5], ["O", "18h", 0.1603, 0.8397, 0.0764]], "relaxed_in": "r²SCAN", "starting_structure": "a guess, made by putting other elements into another crystal's structure, and relaxing or resizing it with learned potentials"}, "ground_state": {"method": "r²SCAN", "program": "our DFT code", "energy_above_hull_meV_per_atom": 19, "band_gap_eV": 0.0, "magnetic_order": "ferromagnetic", "kind_of_order_is_decided_in_this_method": false}, "notes_on_the_results": {"notes": ["Both edges belong to the majority spin.", "The remaining notes are on the crystal's structure and ground state.", "The magnetic order is undecided, since the lowest states are too close to rank with confidence.", "r²SCAN puts europium's filled 4f states too high, which often closes a gap, and then makes its magnetic order unreliable. In that functional the crystal's electrons nearly fill whole bands, so the real one may well be a semiconductor."]}, "run_times": {"this_property": ["Our DFT code, HSE06 single point with band energies, 3 runs (16 atoms, 64 k-points, spin-polarised): from 2.0 min (bands at 6 k-points) to 2.3 min (bands at 8 k-points) on 16 vCPUs (Intel Xeon), summing to 6.4 min.", "Our DFT code, PBEsol+U single point, 2 runs (16 atoms, 15 k-points, spin-polarised): 7 to 12 s each on 4 vCPUs (Intel Xeon).", "Our DFT code, PBEsol+U search for the lowest filling of the orbitals (16 atoms, 15 k-points, spin-polarised, light settings): 10 s on 4 vCPUs (Intel Xeon).", "Together these used 1.7 vCPU-hours."]}}